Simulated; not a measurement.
{"step": "RuO2* → RuO* + O*", "face": "Ru(0001)", "about": "Part of a network of reactions for the thermal atomic layer deposition of Ru on itself. The slab was cut from the crystal at rev-vdW-DF2's lattice (a = 2.711, c = 4.276 Å), and is 6.4 Å thick, with its lowest 50% of atoms held. In rev-vdW-DF2's tests of this slab with Cl, CO and an adatom, a finer k-mesh than the energies' moved an energy of adsorption by up to 0.01 eV (0.5%), a wider cell (where the site was the same) by 0.01 eV (0.6%), and more held layers by 0.07 eV (3.3%), where the percentages are of those energies' mean size.", "method": "Plane-wave PAW DFT in our DFT code. rev-vdW-DF2 made the structures and vibrations, from starts that learned potentials proposed, and r²SCAN+rVV10, optB88-vdW and RPBE are single points on those structures. optB88-vdW is close kin to rev-vdW-DF2, so their agreement shows little, and RPBE has no dispersion, so it binds large fragments too weakly. A star marks what is adsorbed. Each fragment is alone in its cell on a clean face, where a film that grows is crowded and rough. Energies are electronic, with no zero-point energy unless they say so. The slab is Ru64, with its lowest 32 atoms held, in a cell of 1.02 nm² by 22.5 Å, with a dipole correction. Its k-mesh is 2×2 shifted for structures and 3×3 shifted for energies, which are extrapolated from a Gaussian smearing of 0.2 eV. Each energy had a search for lower electronic states. rev-vdW-DF2's also tested for a magnet, and the other methods have spin only where it found one. Wavenumbers are with the slab held still, so by the reduced mass the stretch of a bond to one of its atoms is too low, by up to about half where that atom is much the lighter. Reactants and products are each at their lowest found, and apart, from runs that aren't among those timed here. Free molecules and solids were relaxed in rev-vdW-DF2 too, in cells and meshes of their own, and each method has one cutoff for them and the slab. Atoms count as bonded within 1.22 times the sum of their covalent radii plus 0.1 Å, and hollows of different stacking aren't told apart.", "search": "The learned potential PET-MAD began 18 scans and 40 guesses with the bonds half made, and refined the lowest, which it also tried at 24 other places. Another learned potential climbed from 32 copies of the lowest tops. A saddle from a separate search was tried too. DFT tried 4 of the lowest paths, and a lower one may exist. Moves between sites and conformers are taken to be faster than the step. One calculator jumped between all these structures, which is the likely cause of any warning on its trajectory's energy.", "known_errors": ["Against 15 barriers of small molecules on Ru, Rh, Ir and NiAl, derived from measurements (three are those of functionals that match molecular beams, one of them RPBE), the mean absolute error was 0.41 eV (46% of the mean size) in rev-vdW-DF2, 0.50 (55%) in r²SCAN+rVV10, 0.35 (39%) in optB88-vdW and 0.16 (18%) in RPBE. On average rev-vdW-DF2 put the 7 from the gas 0.56 eV (77%) too low, the 5 splittings on the surface 0.29 eV (31%) too low and the 3 recombinations 0.28 eV (22%) too high. In rev-vdW-DF2, 29 differences between them of over 0.2 eV (0.87 on average) were 58% off, and 86% had the right sign. So rev-vdW-DF2 missed our pass mark (0.2 eV and 25%, with differences under 50% off and 85% right in sign). RPBE met it. Trends between faces are barely tested. No measured case had a halogen, a precursor or a large ligand, or was on Mo or a silicide.", "In all 26 whole reactions that were checked against tabulated enthalpies (of metal halides, carbonyls and RuO₄), all four methods put the way from the gaseous precursor to the film too far uphill, by a mean 1.6 to 1.9 eV a molecule (47% to 57% of the mean size). Their spread doesn't show this error, and how it's shared among the steps is unknown.", "A random 162 steps were searched again on PET-MAD alone, about three times as hard and from another seed. In rev-vdW-DF2 its top was over 0.1 eV lower (about 14% of a typical barrier) in 24, and that much higher in 11. Only 10 of the lower ones were converged saddles that lead to the products, and those were at most 0.5 eV lower.", "As a test of the program alone, VASP made r²SCAN+rVV10 single points on the same structures for 1099 steps of smaller fragments without spin. Its barriers differed from our DFT code's by a mean 0.004 eV (0.6% of their mean size), and by at most 0.03."], "outcome": "The top is a saddle that was converged on DFT's forces, with a negative curvature along its mode. DFT relaxations from its two sides gave the structures before and after it. Those could stop at 0.05 eV/Å, so either may be a shelf and no true minimum.", "top_above_the_reactants_eV": {"rev-vdW-DF2": 0.2, "r²SCAN+rVV10": 0.19, "optB88-vdW": 0.2, "RPBE": 0.21, "range": "0.02 eV, 10% of their mean size (0.01 eV without RPBE)"}, "top_above_the_free_molecule_eV": {"rev-vdW-DF2": -4.83, "r²SCAN+rVV10": -5.32, "optB88-vdW": -4.76, "RPBE": -3.33, "range": "1.99 eV, 44% of their mean size (0.56 eV without RPBE)", "signs": "agree"}, "reaction_energy_eV": {"rev-vdW-DF2": -0.41, "r²SCAN+rVV10": -0.41, "optB88-vdW": -0.41, "RPBE": -0.72, "range": "0.31 eV, 64% of their mean size (0.00 eV without RPBE)", "signs": "agree"}, "rates": {"about": "By transition-state theory, at kT/h over the highest in free energy of the top and the two sides, with no tunnelling, diffusion or count of equivalent paths. Where two fragments meet, a constant is per site, and is to be multiplied by both coverages. The adsorbate's atoms vibrate harmonically on a rigid slab, with imaginary modes and those under 50 cm⁻¹ raised to that, which understates the entropy of what is loosely bound.", "°C": [200, 300, 400], "forward": {"rev-vdW-DF2_zero_point_change_to_the_top_eV": -0.02, "rev-vdW-DF2_prefactor_over_the_top_at_300_°C_per_s": "6.3e+12", "log10_rate_constant_per_s": {"rev-vdW-DF2": [10.8, 11.2, 11.4], "r²SCAN+rVV10": [10.9, 11.3, 11.5], "optB88-vdW": [10.8, 11.2, 11.5], "RPBE": [10.7, 11.1, 11.4], "range": [0.2, 0.2, 0.1], "range_without_RPBE": [0.1, 0.1, 0.1]}}, "backward": {"rev-vdW-DF2_zero_point_change_to_the_top_eV": -0.02, "rev-vdW-DF2_prefactor_over_the_top_at_300_°C_per_s": "1.3e+12", "log10_rate_constant_per_s": {"rev-vdW-DF2": [5.8, 6.9, 7.7], "r²SCAN+rVV10": [5.9, 7.0, 7.8], "optB88-vdW": [5.9, 7.0, 7.7], "RPBE": [2.5, 4.2, 5.4], "range": [3.4, 2.8, 2.4], "range_without_RPBE": [0.1, 0.1, 0.1]}}, "from_the_gas": {"about": "Of an ideal gas that is trapped at every collision, and then either leaves or takes this step, on 15 sites a nm².", "collisions_per_site_and_s_at_10_Pa": [7000.0, 6400.0, 5900.0], "log10_chance_per_collision": {"rev-vdW-DF2": [0.0, 0.0, 0.0], "r²SCAN+rVV10": [0.0, 0.0, 0.0], "optB88-vdW": [0.0, 0.0, 0.0], "RPBE": [0.0, 0.0, 0.0], "range": [0.0, 0.0, 0.0], "range_without_RPBE": [0.0, 0.0, 0.0]}}}, "in_rev-vdW-DF2": {"apart": {"RuO2*": "Ru to 3 Ru; O to 2 Ru (×2)", "RuO*": "Ru to 3 Ru", "O*": "O to 3 Ru"}, "along_the_path": {"before": {"eV_against_the_top_on_the_structures_mesh": -0.18, "parting_Ru1–O3_Å": 2.01, "bonded": "Ru to 3 Ru; O to 2 Ru (×2)"}, "top": {"eV_against_the_top_on_the_structures_mesh": 0.0, "parting_Ru1–O3_Å": 2.4, "bonded": "Ru to 3 Ru; O to 2 Ru; O to 3 Ru"}, "after": {"eV_against_the_top_on_the_structures_mesh": -0.06, "parting_Ru1–O3_Å": 2.91, "bonded": "Ru to 3 Ru; O to 2 Ru; O to 3 Ru"}}, "at_the_top": {"bonds_to_the_slab_Å": {"Ru1–Ru(s)": [2.32, 2.48, 2.54], "O2–Ru(s)": [2.01, 2.15], "O3–Ru(s)": [2.01, 2.04, 2.26]}, "own_bonds_Å": {"Ru1–O2": 1.97}, "bader_charge_e": -1.31, "bader_charges_e": {"Ru1": 0.45, "O2": -0.85, "O3": -0.91}, "work_function_eV": {"clean": 5.3, "with_it": 5.02}, "d_band_centre_of_the_bonded_atoms_when_clean_eV": -1.46, "largest_move_of_a_slab_atom_Å": 0.2, "wavenumbers_cm-1": "125i 126 135 219 247 346 390 462 519", "structure_Å": "Ru1 0.00 0.00 1.81; O2 -1.01 1.69 1.70; O3 1.35 -1.94 1.40; Ru(s) 0.23 1.90 0.14; Ru(s) 1.64 -0.51 0.03; Ru(s) -1.30 -0.67 0.00; Ru(s) -2.44 1.79 0.10; Ru(s) 2.91 -2.88 0.07; Ru(s) 0.16 -2.93 0.07"}}, "notes": ["No barrier was sought between the gas and its adsorbed state."], "run_times": ["a search for a fragment's poses with the learned potential PET-MAD (67 atoms): 90 s on 16 vCPUs (AMD EPYC).", "a search for a step's saddles with the learned potential PET-MAD, 2 runs (67 atoms): 546 to 775 s each on 16 vCPUs (AMD EPYC).", "rev-vdW-DF2 search for a saddle and its ends in our DFT code, with the learned potential PET-MAD choosing the steps, 3 runs (67 atoms): 207 to 942 s each on 16 vCPUs (AMD EPYC).", "rev-vdW-DF2 relaxation of a slab in our DFT code (64 atoms): 29 s on 16 vCPUs (AMD EPYC).", "rev-vdW-DF2 single point on a slab in our DFT code, with a search for lower electronic states, 3 runs (64 to 67 atoms): 16 to 310 s each on 16 vCPUs (AMD EPYC).", "r²SCAN+rVV10 single point on a slab in our DFT code, with a search for lower electronic states, 2 runs (64 to 67 atoms): 105 to 130 s each on 16 vCPUs (AMD EPYC).", "optB88-vdW single point on a slab in our DFT code, with a search for lower electronic states, 2 runs (64 to 67 atoms): 32 to 48 s each on 16 vCPUs (AMD EPYC).", "RPBE single point on a slab in our DFT code, with a search for lower electronic states, 2 runs (64 to 67 atoms): 24 to 32 s each on 16 vCPUs (AMD EPYC).", "searches for saddles and their ends with a learned potential, and not DFT (67 atoms): 14 s on one shared H100.", "rev-vdW-DF2 force constants of an adsorbate by finite differences in our DFT code (67 atoms): 183 s on 16 vCPUs (AMD EPYC)."]}